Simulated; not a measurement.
{"title": "H₂O₂ breaking the Si–Si chain bond of (*Si)(*SiH)₂SiF, on Si(110), with one H on each top Si atom", "sort": "cleavage of a chain bond", "process": "chemical etching, by neutral molecules or atoms in a vacuum, with no ions, light or solvent", "equation": "(*Si)(*SiH)₂SiF + H₂O₂(g) → (*Si)(*SiH)SiF(OH) + *SiH(OH)", "notation": "A star marks an atom that is bound to the rest of the solid, a dot a dangling bond, and (g) one molecule or atom in the gas.", "surface": "Si(110), with one H on each top Si atom. On the reacting Si atom, F took the place of H.", "molecules": ["H₂O₂, hydrogen peroxide"], "series": [{"series": "A molecule breaks one of a surface atom's bonds (the proton's relay: none; the surface: Si(110), with one H on each top Si atom; the site: 1; the bond: to *SiH (a chain bond); the atom's end groups: F; the atom's bonds to the solid: 3)", "what_changes": "the etchant", "here": "H₂O₂"}, {"series": "A molecule breaks one of a surface atom's bonds (the etchant: H₂O₂; the proton's relay: none; the surface: Si(110), with one H on each top Si atom; the site: 1; the atom's end groups: F; the atom's bonds to the solid: 3; the kind of bond: one to the solid)", "what_changes": "the bond", "here": "to *SiH (a chain bond)"}, {"series": "A molecule breaks one of a surface atom's bonds (the etchant: H₂O₂; the proton's relay: none; the surface: Si(110), with one H on each top Si atom; the site: 1; the bond: to *SiH (a chain bond); the atom's bonds to the solid: 3)", "what_changes": "the atom's end groups", "here": "F"}, {"series": "A molecule breaks one of a surface atom's bonds (the etchant: H₂O₂; the proton's relay: none; the atom's end groups: F; the atom's bonds to the solid: 3; the kind of bond: one to the solid)", "what_changes": "the surface and its site, and where an atom has unlike bonds the one that breaks", "here": "Si(110), with one H on each top Si atom; site 1; (*Si)(*SiH)₂SiF; bond to *SiH (a chain bond)"}, {"series": "A molecule breaks one of a surface atom's bonds (the etchant: H₂O₂; the proton's relay: none; the surface: Si(110), with one H on each top Si atom; the site: 1; the atom's end groups at first: F; the kind of bond: one to the solid; the earlier steps' gas: HF)", "what_changes": "the number of earlier steps on that atom, and where an atom has unlike bonds the one that breaks", "here": "0, (*Si)(*SiH)₂SiF, bond to *SiH (a chain bond)"}], "method": {"slab": "The slab was cut from the bulk crystal, with 5 atomic layers and an H-capped back. The lowest layer and its H are held. For this record DFT relaxed all but the 24 held atoms of the slab's 84 (Si₆₀H₂₃F), in a periodic cell of 11.53 by 10.87 Å at 90° (1.25 nm²) that is 27.5 Å high. The cell's sides and the held atoms' places were set beforehand, with our DFT code, another plane-wave PAW code.", "dft": "Plane-wave PAW DFT in VASP 6.6.1, with a cutoff of 500 eV, a 2×2 mesh of k-points shifted from Γ by 0.5 and 0.5 of a step, Gaussian smearing of 0.01 eV and a dipole correction. Each gas is one molecule in a box, at the same cutoff. The PAW datasets are VASP's F_GW_new, H_GW, O_GW_new and Si, whose projectors are applied in real space on slabs. Structures were converged on r²SCAN+rVV10's own forces, to 0.03 eV/Å unless a doubt says otherwise, by our optimiser, in which a learned potential only chooses the next point. Each energy is then a single point from a fresh start, with its total moment held at a whole number. Where a closed shell on a slab had orbitals that polarise easily, or a narrow gap, a start with opposed moments was tried too, and a triplet if that won, if the gap was narrow or, in r²SCAN+rVV10, if one atom had filled and empty levels close together. A molecule with a small gap was tried at other total moments. Other methods began from r²SCAN+rVV10's moments, and on a slab kept an open shell's total. The lowest state is given, and that search can miss a lower one. The values in HSE06-D3(BJ), rev-vdW-DF2 and RPBE are such single points on r²SCAN+rVV10's structures, and not those methods' own minima or saddles. RPBE has no dispersion term, so can put a state that dispersion binds, as it does a large adsorbed molecule, far too high. Short launches in RPBE start each run, seed its spins, and print the charges of r²SCAN+rVV10's orbitals, which they then hold still. Their energies and forces, of which VASP can warn, aren't used. HSE06's exact exchange is on VASP's coarser grid (PRECFOCK = Fast), which by an estimate puts about 1% of such cases off by 0.02 to 0.05 eV, or over 10% of a small value.", "search": "Paths were searched with the potential PET-MAD (PET-MAD-S 1.6, learned from r²SCAN without spin), with D3(BJ) added. From 2 choices of reacting atoms it relaxed 112 poses with the bonds half made, tried to climb from 16 of them to saddles, and drove the bonds from 26 other starts, and found 2 paths, repeats included. One of the lowest paths was then tried in DFT. A path, or another reaction altogether, may exist. Beside those counts, a second search from 40 new starts, with another learned potential, offered DFT no further path. Paths that begin after some other reaction were refused. That was so for 8 of the first search's tries, so another reaction may come first. Products with no other broken bond were also sought from every side of the bond. In a further try DFT led the etchant to the bond along 1 open line, which PET-MAD had helped to choose. On a line, one of the etchant's atoms was held near points 0.2 Å apart while the rest relaxed roughly, and was then let go. Saddles were sought freely from the humps of any line that ended as asked. Of 1 start, none gave the step's new bonds with no other change, and none took the etchant to another atom or bond.", "zero_point_terms": "They are harmonic, from the vibrations of 14 atoms at and around the reacting bonds, with all the others held. DFT's are from central differences of 0.03 Å, which soften the turning of an X–H, so that a free H₂'s or HF's reads up to about 200i cm⁻¹. "}, "known_errors": ["Where 17 saddles from the same search were set against experiments, mostly for small molecules on silicon and metals, r²SCAN+rVV10's energy from the gas was off by 0.38 eV on average (70% of their mean size), and too low in 16. Against seven measured activation energies of eliminations from silanes, halodisilanes and germanes in the gas, r²SCAN+rVV10 with zero-point terms was off by 0.18 eV on average (8%), and missed our mark on the changes between like reactions (0.28 eV off, or about 100% of their mean size). On those molecules ωB97M-V (7%) and CCSD(T) (5%) met our marks. The highest step of one atom's removal didn't predict the measured activation energies of eight whole etches of Si and SiO₂, and missed our mark. Three of those, all by halogens or their atoms, had a stage for which no path to a stable product was found, and the other five were off by 0.8 eV on average (about 80%). These checks, and any counts of repeated searches, are from calculations in our DFT code, another code. The quickest 26 of 28 steps that were searched afresh in both codes had the same sort of outcome, though in one a search found only a part of the path. Their r²SCAN+rVV10 barriers and other energies differed by a mean 0.018 eV (under 2%), and by at most 0.05 eV but for two reaction energies (0.13 and 0.28 eV), whose searches probably found different products. The other 2 weren't compared.", "In a random 44 steps with a whole barrier, a harder search from another seed moved that by a mean 0.04 eV (3%), and lowered no highest saddle by over 0.05 eV, but in two it found only a barrier 0.3 or 0.5 eV (5 or 48%) higher. Of eight with a partial or stray path, it lowered one by 1.05 eV (75% of those barriers' mean). Of 11 with no barrier, it gave a saddle in one. ", "Energies are electronic ones, extrapolated to no smearing, with no zero-point, thermal or entropy terms and no spin–orbit coupling. They hold for this slab and coverage, and the slab's size wasn't varied for this case."], "doubts": ["In this step both of the molecule's halves form new bonds. A step in which one atom is taken and the rest escapes as a radical wasn't searched, and may be easier."], "reacting_bonds": {"mechanism_searched": "The reacting Si atom gains OH, and the Si atom from which it parts gains OH.", "where_the_product's_search_began": "directly", "bonds_to_form": ["Si49–O85", "Si56–O86"], "bonds_to_break": ["O85–O86", "Si49–Si56"]}, "outcome": "No path for this step was found, so the barrier is unknown. The search ended thus: “It reacted in another way first.” The product is the lowest that a separate search with the potential found, relaxed by DFT. But a freer search for the etchant's first reaction there, which has a record of its own, did find a path on which this bond parts.", "values": [{"quantity": "barrier", "definition": "No path was found.", "eV": null}, {"quantity": "adsorption energy", "definition": "The energy of the adsorbed complex less that of the reactants apart. It's negative where the gas binds, before it reacts. Only places near the reacting sites were searched.", "eV": {"r²SCAN+rVV10": -0.31, "HSE06-D3(BJ)": -0.24, "rev-vdW-DF2": -0.26, "RPBE": 0.08}, "agreement": "The slab's 3 methods with dispersion agree on the sign, and span 0.07 eV, or 23% of r²SCAN+rVV10's value. RPBE, without dispersion, has the opposite sign to r²SCAN+rVV10.", "zero_point_term_to_add_eV": {"r²SCAN+rVV10": 0.05}}, {"quantity": "reaction energy", "definition": "The energy of the surface after the step less that of the reactants apart. It's negative where the step releases energy.", "eV": {"r²SCAN+rVV10": -4.27, "HSE06-D3(BJ)": -4.08, "rev-vdW-DF2": -3.91, "RPBE": -3.03}, "agreement": "The slab's 3 methods with dispersion agree on the sign, and span 0.36 eV, or 8% of r²SCAN+rVV10's value. RPBE, without dispersion, has the same sign as r²SCAN+rVV10.", "zero_point_term_to_add_eV": {"r²SCAN+rVV10": 0.08}}], "states": {"about": "All of these are r²SCAN+rVV10's, unless a key names another method. An atom's number is its place in the cell, and a bonded neighbour is any atom within about 1.3 times the sum of the covalent radii, which at a saddle can be a mere contact. Energies count from the surface before the step, with any arriving gas far away. Stiff vibrations are the harmonic ones above 1300 cm⁻¹, of the atoms around the reacting bonds alone. A slab's gap and edges are those of the whole thin slab at its k-points, surface states and underside included, so they aren't the material's own. Those points omit Γ, so they can overstate even the slab's gap, and serve only to compare states. Where a molecule has no bound empty level, its LUMO is a state of its box. The dipole is the whole cell's, and is positive where its positive end is on top. Bader's charges are left out where their basins were doubtful, and on a slab with covalent bonds between like atoms, where their signs can mislead. Hirshfeld's are on another scale, and are usually several times smaller. ", "in_order": [{"state": "the surface before the step", "is": "a minimum", "lengths_Å": {"Si49–Si56": 2.34}, "stiff_vibrations_per_cm": [2147, 2149, 2153], "bonded_neighbours_Å": {"Si49": "F84 1.62, Si58 2.34, Si56 2.34, Si46 2.35", "Si56": "H79 1.49, Si53 2.34, Si49 2.34, Si38 2.35"}, "hirshfeld_charges_e": {"Si49": 0.18, "Si56": 0.06}, "gap_eV": {"r²SCAN+rVV10": 2.08, "HSE06-D3(BJ)": 2.51}, "band_edges_from_the_vacuum_eV": {"r²SCAN+rVV10": {"highest_filled": -5.45, "lowest_empty": -3.37}, "HSE06-D3(BJ)": {"highest_filled": -5.69, "lowest_empty": -3.18}}, "dipole_e_Å": -0.1}, {"state": "the arriving gas", "is": "a molecule of H₂O₂", "lengths_Å": {"O85–O86": 1.45}, "stiff_vibrations_per_cm": [1326, 1430, 3721, 3733], "bonded_neighbours_Å": {"O85": "H87 0.97, O86 1.45", "O86": "H88 0.97, O85 1.45"}, "hirshfeld_charges_e": {"O85": -0.16, "O86": -0.16}, "homo_lumo_gap_eV": {"r²SCAN+rVV10": 5.91, "HSE06-D3(BJ)": 7.35}}, {"state": "the adsorbed complex", "is": "a minimum off the path, the lowest that was found with the gas whole, which may lie at another site", "energy_eV": -0.31, "lengths_Å": {"O85–O86": 1.46, "H88–F84": 1.93, "H87–H79": 1.97}, "stiff_vibrations_per_cm": [1318, 1467, 2131, 2156, 2161, 3656, 3663], "bonded_neighbours_Å": {"H79": "Si56 1.50", "F84": "Si49 1.64", "O85": "H87 0.97, O86 1.46", "O86": "H88 0.97, O85 1.46", "H87": "O85 0.97", "H88": "O86 0.97"}, "hirshfeld_charges_e": {"H79": -0.07, "F84": -0.16, "O85": -0.14, "O86": -0.15, "H87": 0.13, "H88": 0.12}, "gap_eV": {"r²SCAN+rVV10": 2.08, "HSE06-D3(BJ)": 2.51}, "dipole_e_Å": -0.38}, {"state": "the surface after the step", "is": "a minimum", "energy_eV": -4.27, "lengths_Å": {"Si49–O85": 1.64, "Si56–O86": 1.68, "O85–O86": 2.53, "Si49–Si56": 3.71}, "stiff_vibrations_per_cm": [2152, 2165, 2216, 3666, 3758], "bonded_neighbours_Å": {"Si49": "F84 1.62, O85 1.64, Si46 2.33, Si58 2.35", "Si56": "H79 1.48, O86 1.68, Si53 2.34, Si38 2.35", "O85": "H87 0.97, Si49 1.64", "O86": "H88 0.96, Si56 1.68"}, "hirshfeld_charges_e": {"Si49": 0.3, "Si56": 0.21, "O85": -0.27, "O86": -0.27}, "gap_eV": {"r²SCAN+rVV10": 2.06, "HSE06-D3(BJ)": 2.49}, "band_edges_from_the_vacuum_eV": {"r²SCAN+rVV10": {"highest_filled": -5.22, "lowest_empty": -3.16}, "HSE06-D3(BJ)": {"highest_filled": -5.48, "lowest_empty": -2.99}}, "dipole_e_Å": 0.05}]}, "structures": {"about": "Positions in Å of the reacting groups and the atoms that hold them, with the vacuum along +z. The minima and saddles are r²SCAN+rVV10's. The slab is periodic in its plane, so two bonded atoms may be printed a cell apart.", "the surface before the step": "Si38 3.85 6.80 12.96; Si46 5.76 2.72 12.95; Si49 5.76 4.10 14.85; Si53 1.92 4.08 14.87; Si56 3.84 5.43 14.87; Si58 7.69 5.43 14.87; H79 3.84 6.31 16.08; F84 5.77 3.14 16.16", "the surface after the step": "Si38 3.82 6.83 12.96; Si46 5.82 2.64 12.92; Si49 6.14 3.64 15.00; Si53 1.88 4.12 14.92; Si56 3.27 5.99 15.09; Si58 7.63 5.45 14.88; H79 2.28 7.00 15.54; F84 7.05 2.66 15.91; O85 4.71 3.61 15.80; O86 4.45 6.08 16.27; H87 4.65 4.23 16.54; H88 4.63 6.97 16.59"}, "run_times": ["search for the step's paths with the learned potential PET-MAD and D3(BJ), 2 runs (88 atoms): 2,214 to 5,929 s each on 16 vCPUs (AMD EPYC).", "starts for a second search with the learned potential PET-MAD and D3(BJ), 2 runs (88 atoms): 298 to 300 s each on 8 vCPUs (AMD EPYC).", "searches for saddles and their ends with a learned potential, and not DFT, 2 runs (88 atoms): 77 to 189 s each on one shared H100.", "search for the lowest product with the learned potential PET-MAD and D3(BJ) (88 atoms): 349 s on 16 vCPUs (AMD EPYC).", "single points of a molecule or a capped cluster in HSE06-D3(BJ), ωB97M-V, r²SCAN+rVV10, in a triple-zeta basis, in PySCF, 4 runs (4 to 24 atoms): 19 to 270 s each on 8 vCPUs (AMD EPYC, Intel Xeon).", "CCSD(T) of a molecule or a capped cluster in a triple-zeta basis, with MP2 in a quadruple-zeta one, in PySCF, 3 runs (20 to 24 atoms): 316 to 1,395 s each on 16 vCPUs (AMD EPYC, Intel Xeon).", "CCSD(T) of a molecule or a capped cluster in a triple-zeta basis, with MP2 in a quadruple-zeta one, in PySCF (4 atoms): 10 s on 8 vCPUs (AMD EPYC).", "search for open lines to the bond with the learned potential PET-MAD and D3(BJ) (88 atoms): 509 s on 16 vCPUs (Intel Xeon).", "search for an intact product with the learned potential PET-MAD and D3(BJ) (88 atoms): 466 s on 16 vCPUs (AMD EPYC)."]}